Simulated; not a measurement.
{"formula": "C4H2N2O4", "space_group": "P2_12_12_1", "property": "band gap", "method": {"name": "HSE06, without phonons or spin–orbit coupling, but for the values that name the coupling", "program": "dft", "known_error": ""}, "notes": ["Coordinates of k are in the reciprocal axes of the conventional cell."], "values": {"band_gap_eV": 3.19, "gap_type": "direct", "valence_top_at": "Γ", "conduction_bottom_at": "Γ", "least_direct_gap_eV": 3.19, "band_gap_with_spin_orbit_eV": 3.19}, "structure": {"cell": {"a": 5.753, "b": 5.82, "c": 13.588}, "sites": [["C", "4a", 0.0573, 0.2053, 0.3773], ["C", "4a", 0.0751, 0.4214, 0.4405], ["C", "4a", 0.1556, 0.6751, 0.1884], ["C", "4a", 0.2022, 0.9534, 0.6289], ["H", "4a", 0.0495, 0.1587, 0.7326], ["H", "4a", 0.1068, 0.215, 0.0255], ["O", "4a", 0.0531, 0.8065, 0.6319], ["O", "4a", 0.1776, 0.5053, 0.2396], ["O", "4a", 0.2088, 0.0638, 0.3783], ["O", "4a", 0.2426, 0.4531, 0.4934], ["N", "4a", 0.1047, 0.0714, 0.0687], ["N", "4a", 0.1862, 0.1513, 0.6847]], "relaxed_in": "r²SCAN+rVV10", "starting_structure": "a measured one, of the deuterated compound, from the Crystallography Open Database"}, "ground_state": {"method": "r²SCAN+rVV10", "program": "dft", "energy_above_hull_meV_per_atom": 176, "band_gap_eV": 1.89, "magnetic_order": "none"}, "notes_on_the_results": {"notes": ["The conduction bands are as low at a point near k = (0.25, 0, 0), to within 0.01 eV.", "Spin–orbit coupling doesn't change the gap in r²SCAN on this structure, and so is taken not to change HSE06's.", "The remaining notes are on the crystal's structure and ground state.", "Another structure of this formula, a measured one (COD 2228286) in space group P2_1/c, made of separate C₄H₂O₄N₂ molecules whose atoms are bonded differently, lies 30 meV per atom below the crystal."]}, "run_times": {"this_property": ["HSE06 single point with band energies (48 atoms, 24 k-points, bands at 4 k-points): 62 s on 16 vCPUs (Intel Xeon).", "r²SCAN single point (48 atoms, 24 k-points): 23 s on 4 vCPUs (Intel Xeon).", "r²SCAN single point (48 atoms, 100 k-points): 25 s on 16 vCPUs (Intel Xeon).", "r²SCAN single point with band energies, 2 runs (48 atoms, 24 k-points): 36 s (bands at 19 k-points) and 43 s (bands at 89 k-points) on 16 vCPUs (Intel Xeon).", "r²SCAN+SOC single point with band energies (48 atoms, 24 k-points, with a search for the band edges over many further k-points): 4.6 min on 16 vCPUs (Intel Xeon).", "Together these used 2.0 vCPU-hours.", "Of these, the runs added for a study of the band edges with spin–orbit coupling (methods run: r²SCAN, r²SCAN+SOC) used 1.7 vCPU-hours.", "A calculation may also rest on runs that weren't added for it."]}}